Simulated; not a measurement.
{"formula": "C17H15NNiO5S", "space_group": "P-1", "property": "magnetic ground state among collinear orders", "method": {"name": "r²SCAN+rVV10", "program": "dft", "known_error": "On insulators without a U in our tests, it told rightly whether a magnet has a net moment or is an antiferromagnet in 124 of 135, missed measured ordered moments by 0.4 μB on average, and gave an order to 9 of 22 that really have none. Its competing phases and elements may have used any of our builds. Put on one zero, their energies agreed within 0.13 meV per atom in nine of ten, but about one magnetic run in fifty ended in another state."}, "notes": ["The moments are spins alone, and a site's is that within a sphere whose radius is about 0.4 of its atom's shortest bond.", "A label such as O1 counts that element's sites, in the structure's order.", "Without a U, the gap in r²SCAN+rVV10 of a compound with moments on an open d shell can be several times too narrow."], "caution": "Some of these results are doubtful; see the notes after them.", "structure": {"cell": {"a": 8.46, "b": 9.79, "c": 10.606, "alpha": 72.25, "beta": 82.23, "gamma": 72.42}, "sites": [["N", "2i", 0.089, 0.1809, 0.3843], ["H", "2i", 0.0294, 0.6233, 0.5689], ["H", "2i", 0.0458, 0.9566, 0.6365], ["H", "2i", 0.0235, 0.6524, 0.8583], ["H", "2i", 0.0726, 0.9699, 0.905], ["H", "2i", 0.1215, 0.2321, 0.9687], ["H", "2i", 0.111, 0.0708, 0.2383], ["H", "2i", 0.1678, 0.9528, 0.3992], ["H", "2i", 0.2363, 0.2841, 0.444], ["H", "2i", 0.3056, 0.4777, 0.8898], ["H", "2i", 0.3182, 0.7761, 1.0077], ["H", "2i", 0.3184, 0.0878, 0.472], ["H", "2i", 0.3247, 0.209, 0.3095], ["H", "2i", 0.373, 0.9514, 0.222], ["H", "2i", 0.4363, 0.4166, 0.1063], ["H", "2i", 0.4012, 0.1852, 0.0549], ["Ni", "2i", 0.3814, 0.582, 0.5472], ["C", "2i", -0.0019, 0.3076, 0.9525], ["C", "2i", 0.0481, 0.7161, 0.5964], ["C", "2i", 0.0749, 0.662, 0.1675], ["C", "2i", 0.0845, 0.6271, 0.9495], ["C", "2i", 0.0802, 0.0539, 0.3445], ["C", "2i", 0.1947, 0.9878, 0.88], ["C", "2i", 0.2094, 0.1216, 0.7894], ["C", "2i", 0.2345, 0.5595, 0.1875], ["C", "2i", 0.2417, 0.5267, -0.0319], ["C", "2i", 0.2516, 0.1913, 0.4031], ["C", "2i", 0.3136, 0.493, 0.0874], ["C", "2i", 0.3331, 0.8781, 0.9368], ["C", "2i", 0.3293, 0.5256, 0.3065], ["C", "2i", 0.3678, 0.1424, 0.7519], ["C", "2i", 0.4017, 0.2795, 0.6557], ["C", "2i", 0.4899, 0.8996, 0.9007], ["C", "2i", 0.5063, 0.0297, 0.8079], ["O", "2i", 0.19, 0.7237, 0.608], ["O", "2i", 0.258, 0.5845, 0.3979], ["O", "2i", 0.31, 0.4054, 0.6626], ["O", "2i", 0.4733, 0.7428, 0.4233], ["O", "2i", 0.4761, 0.442, 0.3092], ["S", "2i", 0.0274, 0.2484, 0.7106]], "relaxed_in": "r²SCAN+rVV10", "starting_structure": "a measured one from the Crystallography Open Database"}, "values": {"magnetic_order": "antiferromagnetic", "kind_of_order_is_decided_in_this_method": true, "net_moment_μB_per_formula_unit": 0.0, "site_moments_μB": {"Ni": [1.51, -1.51], "O1": [0.05, -0.05], "O3": [0.03, -0.03]}, "list_of_orders": [{"order": "spins opposed in all of the Ni–Ni pairs at 2.47 Å, all at 7.36 Å and none at 9.63 Å", "energy_meV_per_magnetic_atom": -157}, {"order": "the ground state's order (spins opposed in all of the Ni–Ni pairs at 2.47 Å, all at 7.36 Å and all at 9.63 Å)", "energy_meV_per_magnetic_atom": -157}, {"order": "spins opposed in all of the Ni–Ni pairs at 2.47 Å, none at 7.36 Å and none at 9.63 Å", "energy_meV_per_magnetic_atom": -156}, {"order": "spins opposed in none of the Ni–Ni pairs at 2.47 Å, all at 7.36 Å and none at 9.63 Å", "energy_meV_per_magnetic_atom": 0.0}, {"order": "parallel spins", "energy_meV_per_magnetic_atom": 0}]}, "ground_state": {"method": "r²SCAN+rVV10", "program": "dft", "energy_above_hull_meV_per_atom": 205}, "notes_on_the_results": {"notes": ["By their coarse meshes of k-points, the list's energies can be several meV off.", "Its volume ends 8% smaller and its cell's b ends 7% shorter than in the measured structure from which it began. The calculation leaves out thermal and zero-point expansion.", "Spins are opposed in all of the Ni–Ni pairs at 2.47 Å. The spins form alternating (−1 1 1) layers, 2.5 Å apart.", "This is the lowest state found from 28 collinear starts. The list's distances and energies, per Ni, are from rougher runs with fewer k-points, on one structure close to the final one. With the two compared states relaxed and with the full k-points, this state lies 108 meV per Ni below parallel spins. The list leaves out further states, from 0.0 up."]}}